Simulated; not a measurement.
{"formula": "Ba3Ga3Si2", "space_group": "Cmcm", "property": "orbital make-up of the electronic states", "method": {"name": "r²SCAN, with Löwdin's projections of the states", "program": "our DFT code", "known_error": "In our tests on 61 crystals, our DFT code and VASP agreed within 0.05 eV on a centre and 1 point on a share nine times in ten, but another choice of orbitals often changes a share by 10 to 60% of itself, and typically moves a centre by 0.1 eV, or by 0.3 for an early metal's d and 0.7 for a metal's p."}, "notes": ["Our DFT code projects the states on free atoms' orbitals, made orthogonal by Löwdin's method, and our own script averages over energy, so counts and shares are approximate.", "A shell's centre is the mean energy of the middle 80% of its filled states, over all its element's atoms, and its marks are the means around their 10% and 90% points. Its count includes its share of the bonds, so a formally empty shell has one too.", "Energies are from the Fermi level, and states are counted down to −17 eV. A shell may have gaps between its marks, so its centre is a mean and needn't be a level. Weight in a distant band can pull a mark far out, and the centre too.", "Densities of states are of both spins, and are converged to about 5%, except beside narrow peaks and in dips. Those at the Fermi level are averaged over about 0.1 eV, so beside a steep edge they take in its tail.", "The rest of the states lies in shells that aren't named, such as most elements' outer s, or in no orbital, as between the atoms. Most metals' empty p shells aren't projected on, so their neighbours' counts and shares take in part of that weight.", "The empty d shell of Ba is projected on for the shares, and not for the counts.", "The d shell of Ba is wide enough to take in part of the neighbours' states, so its weight at the Fermi level can be too high.", "These states are calculated without spin–orbit coupling, which would split Ba 5p."], "structure": {"cell": {"a": 4.283, "b": 12.789, "c": 16.727}, "sites": [["Ba", "4c", 0, 0.0152, 0.25], ["Ba", "8f", 0, 0.332, 0.0946], ["Ga", "4c", 0, 0.7337, 0.25], ["Ga", "8f", 0, 0.0657, 0.0529], ["Si", "8f", 0, 0.377, 0.618]], "relaxed_in": "r²SCAN", "starting_structure": "a calculated one from the Alexandria database"}, "values": {"filled_shells": {"Ba 5p": {"electrons_per_atom": 6.0, "centre_eV": -13.91, "lower_mark_eV": -14.2, "upper_mark_eV": -13.3}, "Ga 4s": {"electrons_per_atom": 1.3, "centre_eV": -6.51, "lower_mark_eV": -9.1, "upper_mark_eV": -3.0}, "Ga 4p": {"electrons_per_atom": 2.6, "centre_eV": -2.58, "lower_mark_eV": -8.6, "upper_mark_eV": -0.6}, "Si 3p": {"electrons_per_atom": 3.4, "centre_eV": -2.5, "lower_mark_eV": -6.8, "upper_mark_eV": -0.9}}, "states_at_the_fermi_level_per_eV_per_atom": 0.29, "mean_states_per_eV_per_atom_in_ranges_from_the_fermi_level": {"−1.5 to 0 eV": 0.47, "−0.3 to 0 eV": 0.28, "0 to 0.3 eV": 0.44, "0 to 1.5 eV": 0.53}, "shares_at_the_fermi_level_percent": {"Ba 5d": 49, "Ga 4p": 32, "Si 3p": 10, "Ga 4s": 3, "the rest": 6}, "states_at_the_fermi_level_per_eV_per_atom_of_its_element": {"Ba 5d": 0.38, "Ga 4s": 0.024, "Ga 4p": 0.25, "Si 3p": 0.12}}, "ground_state": {"method": "r²SCAN", "program": "our DFT code", "energy_above_hull_meV_per_atom": 51, "magnetic_order": "none"}, "notes_on_the_results": {"notes": ["Within 1.5 eV of the Fermi level the density of states, per eV and atom and averaged over about 0.1 eV, is highest (1.00) at the lower end of that range. Within 1.5 eV of the Fermi level it is lowest (0.28) at −0.10 eV."]}, "run_times": {"this_property": ["Our DFT code, r²SCAN single point with density of states, 2 runs (16 atoms, 243 k-points, 1,024-point k-mesh for the density of states): 72 to 73 s each on 16 vCPUs (AMD EPYC).", "Of these, the runs added for the analysis of the shells (methods run: r²SCAN) used 19 vCPU-minutes.", "Of these, the runs added for the analysis of the Fermi level (methods run: r²SCAN) used 19 vCPU-minutes.", "A calculation may also rest on runs that weren't added for it."]}}